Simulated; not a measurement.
{"formula": "TaRu3Ga2", "space_group": "P4/mmm", "property": "orbital make-up of the electronic states", "method": {"name": "r²SCAN, with Löwdin's projections of the states", "program": "our DFT code", "known_error": "In our tests on 61 crystals, our DFT code and VASP agreed within 0.05 eV on a centre and 1 point on a share nine times in ten, but another choice of orbitals often changes a share by 10 to 60% of itself, and typically moves a centre by 0.1 eV, or by 0.3 for an early metal's d and 0.7 for a metal's p."}, "notes": ["Our DFT code projects the states on free atoms' orbitals, made orthogonal by Löwdin's method, and our own script averages over energy, so counts and shares are approximate.", "A shell's centre is the mean energy of the middle 80% of its filled states, over all its element's atoms, and its marks are the means around their 10% and 90% points. Its count includes its share of the bonds, so a formally empty shell has one too.", "Energies are from the Fermi level, and states are counted down to −12 eV, or −17 for Ta 5d, Ga 4s and Ga 4p. A shell may have gaps between its marks, so its centre is a mean and needn't be a level. Weight in a distant band can pull a mark far out, and the centre too.", "Densities of states are of both spins, and are converged to about 5%, except beside narrow peaks and in dips. Those at the Fermi level are averaged over about 0.1 eV, so beside a steep edge they take in its tail.", "The rest of the states lies in shells that aren't named, such as most elements' outer s, or in no orbital, as between the atoms. Most metals' empty p shells aren't projected on, so their neighbours' counts and shares take in part of that weight.", "These states are calculated without spin–orbit coupling, which would split Ta 5d."], "structure": {"cell": {"a": 3.092, "c": 8.967}, "sites": [["Ta", "1a", 0, 0, 0], ["Ru", "1d", 0.5, 0.5, 0.5], ["Ru", "2h", 0.5, 0.5, 0.1704], ["Ga", "2g", 0, 0, 0.3421]], "relaxed_in": "r²SCAN", "starting_structure": "a calculated one from the Alexandria database"}, "values": {"filled_shells": {"Ta 5d": {"electrons_per_atom": 3.7, "centre_eV": -3.63, "lower_mark_eV": -5.5, "upper_mark_eV": -1.6}, "Ru 4d": {"electrons_per_atom": 7.4, "centre_eV": -2.6, "lower_mark_eV": -5.1, "upper_mark_eV": -0.8}, "Ga 4s": {"electrons_per_atom": 1.0, "centre_eV": -7.57, "lower_mark_eV": -9.6, "upper_mark_eV": -4.2}, "Ga 4p": {"electrons_per_atom": 2.1, "centre_eV": -4.01, "lower_mark_eV": -7.8, "upper_mark_eV": -1.2}}, "states_at_the_fermi_level_per_eV_per_atom": 0.29, "mean_states_per_eV_per_atom_in_ranges_from_the_fermi_level": {"−1.5 to 0 eV": 0.85, "−0.3 to 0 eV": 0.41, "0 to 0.3 eV": 0.25, "0 to 1.5 eV": 0.44}, "shares_at_the_fermi_level_percent": {"Ru 4d": 69, "Ga 4p": 11, "Ta 5d": 11, "Ga 4s": 1, "the rest": 8}, "states_at_the_fermi_level_per_eV_per_atom_of_its_element": {"Ta 5d": 0.18, "Ru 4d": 0.4, "Ga 4s": 0.007, "Ga 4p": 0.094}}, "ground_state": {"method": "r²SCAN", "program": "our DFT code", "energy_above_hull_meV_per_atom": 66, "magnetic_order": "none"}, "notes_on_the_results": {"notes": ["Within 1.5 eV of the Fermi level the density of states, per eV and atom and averaged over about 0.1 eV, is highest (1.36) at −1.30 eV. Within 1.5 eV of the Fermi level it is lowest (0.18) at +0.50 eV."]}, "run_times": {"this_property": ["Our DFT code, r²SCAN single point with density of states (6 atoms, 484 k-points, 3,528-point k-mesh for the density of states): 28 s on 4 vCPUs (AMD EPYC)."]}}